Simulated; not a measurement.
{"formula": "MgIn2Sn", "space_group": "P4mm", "property": "electric field gradients and quadrupole couplings", "method": {"name": "r²SCAN", "program": "dft", "known_error": "In our tests on 74 crystals, 83 quadrupole couplings of various elements lay typically 10% from the measured ones, and within 25% four times in five, though small ones can be far off."}, "notes": ["Spin–orbit coupling is left out, which can move the gradients at and beside In and Sn. In our tests it moved some heavy elements' by next to nothing, and Bi's in Bi₂Se₃ by over half.", "The remaining notes are on the crystal's structure and ground state.", "r²SCAN puts grey tin, the reference for Sn, about 0.1 eV per atom too far below white tin, the metal (against the real difference in Mehl et al., arXiv:2010.07168). So a metal's formation energy can be about 0.1 eV too high for each Sn atom, as our fit to measured intermetallics also finds, with a wide scatter. That changes its energy above the hull only where elemental Sn is a competing phase."], "caution": "Some of these results are doubtful; see the notes after them.", "values": {"sites": null}, "structure": {"cell": {"a": 3.281, "c": 9.302}, "sites": [["Mg", "1a", 0, 0, 0], ["In", "1a", 0, 0, 0.5047], ["In", "1b", 0.5, 0.5, 0.7701], ["Sn", "1b", 0.5, 0.5, 0.2285]], "relaxed_in": "r²SCAN", "starting_structure": "a calculated one from the Alexandria database"}, "ground_state": {"method": "r²SCAN", "program": "dft", "energy_above_hull_meV_per_atom": 80, "magnetic_order": "none"}, "notes_on_the_results": {"notes": ["The gradients are for atoms at rest. Vzz is the tensor's principal value of largest size, in 10²¹ V/m², and η its asymmetry. C_Q is the size of eQVzz/h, for ¹¹⁵In, which has spin 9/2 and Q = +772 mb (Stone, IAEA, INDC(NDS)-0833, 2021). A site's number counts its element's sites in the structure's order. None is given as a value, since a gradient at In didn't settle.", "At In1, Vzz = +2.33 along c and η = 0, so ¹¹⁵In has C_Q = 43.5 MHz and its highest NQR line at 7.25 MHz.", "The gradient at In2 didn't settle, since its Vzz of about +0.19 changes by 0.06 on a coarser mesh of k-points.", "By Löwdin's projections, In1's p orbital along the axis of Vzz holds 0.50 electrons, and the two across it 0.54 each on average. These counts move charge from anions to cations, so they compare only between sites with like neighbours, and to about 0.03 electron. In our tests an imbalance of under 0.2 electron followed the gradient poorly.", "Vzz at other sites: Mg +0.14, Sn −3.70.", "At another element's site that isn't called unsure, a coarser mesh of k-points may change the gradient by up to a quarter, or by 0.04 × 10²¹ V/m² where it is small."]}, "run_times": {"this_property": ["r²SCAN single point with electric field gradients (4 atoms, 10,000 k-points): 22 s on 16 vCPUs (AMD EPYC).", "r²SCAN single point with electric field gradients (4 atoms, 3,888 k-points): 31 s on 4 vCPUs (AMD EPYC).", "r²SCAN single point (4 atoms, 1,960 k-points): 22 s on 4 vCPUs (AMD EPYC).", "Together these used 9.4 vCPU-minutes."]}}